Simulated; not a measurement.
{"formula": "K10O3I4", "space_group": "I4/mmm", "property": "effective masses", "method": {"name": "r²SCAN+rVV10 without spin–orbit coupling or phonons, as the bare bands' conductivity masses, averaged over each edge's carriers at 300 K", "program": "The DFT code and BoltzTraP2 26.3.1", "known_error": "In our tests against HSE06 with spin–orbit coupling, r²SCAN's mean masses were 8% off for the electrons of 12 semiconductors and 13% off for the holes of nine, which were mostly too light."}, "notes": ["A carrier's mass is the harmonic mean over directions.", "The distance to the next band is the least at one k-point, among the states within 0.1 eV of the edge.", "Spin–orbit coupling on its heavy atoms can change the masses markedly.", "Values are capped at 50 mₑ. A heavier mass is only rough, and the interpolation's noise can make it far too light.", "The remaining notes are on the crystal's structure and ground state.", "The gap in r²SCAN+rVV10 is typically 20 to 30% too narrow, by our tests."], "values": {"electron_mass_mₑ": 0.36, "electron_masses_by_direction_mₑ": {"in the ab plane": 0.35, "along c": 0.39}, "electron_density_of_states_mass_mₑ": 0.35, "effective_density_of_conduction_states_at_300_K_per_cm3": 5.3e+18, "conduction_bottom_at": "Γ", "distance_to_the_next_conduction_band_eV": 0.34, "hole_mass_mₑ": 2.2, "hole_masses_by_direction_mₑ": {"in the ab plane": 1.4, "along c": "over 50"}, "hole_density_of_states_mass_mₑ": 4.5, "effective_density_of_valence_states_at_300_K_per_cm3": 2.4e+20, "valence_top_at": "Γ", "distance_to_the_next_valence_band_eV": 0.0}, "structure": {"cell": {"a": 5.239, "c": 38.269}, "sites": [["K", "4c", 0, 0.5, 0], ["K", "4e", 0, 0, 0.0687], ["K", "4e", 0, 0, 0.2042], ["K", "8g", 0, 0.5, 0.1369], ["O", "2a", 0, 0, 0], ["O", "4e", 0, 0, 0.1377], ["I", "4e", 0, 0, 0.297], ["I", "4e", 0, 0, 0.4318]], "relaxed_in": "r²SCAN+rVV10", "starting_structure": "a calculated one from the Alexandria database"}, "ground_state": {"method": "r²SCAN+rVV10", "program": "dft", "energy_above_hull_meV_per_atom": 0, "magnetic_order": "none"}, "notes_on_the_results": {"notes": ["Holes, whose edge lies at Γ: 1.44 mₑ in the ab plane and 400 along c, with a harmonic mean of 2.16. Their density-of-states mass, with all bands and valleys, is 4.52 mₑ. Two bands meet at the edge, to within 5 meV."]}, "run_times": {"this_property": ["r²SCAN+rVV10 single point with band energies, 6 runs (17 atoms, 25 k-points): from 6 s (bands at 21 k-points) to 39 s (bands at 320 k-points) on 16 vCPUs, summing to 2.0 min.", "BoltzTraP2, band interpolation and Boltzmann transport (17 atoms, 10 bands, 255 irreducible k-points): 7 s on 4 vCPUs (AMD EPYC).", "Together these used 33 vCPU-minutes."]}}